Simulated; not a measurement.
{"formula": "Tl3VSe4", "space_group": "I-43m", "property": "point defect", "of": {"defect": "Tl on Se's site"}, "method": {"name": "r²SCAN+rVV10 supercell at one k-point, searched from several starting structures in PBEsol, corrected for its size, and set against HSE06's band edges", "program": "VASP 6.6.1, with our DFT code for the band edges and the permittivity, and pydefect 0.10.1 for the correction"}, "notes": ["Charges from +3 to −3 were calculated, in a supercell of 48 atoms whose images lie 10.9 Å apart. There, at one mean-value k-point, away from Γ, VASP relaxed 28 defect structures with PBEsol, and then, with r²SCAN+rVV10, the best at each charge that the defect held. A relaxation stops, often at its first step in the second functional, once it is predicted to gain under 4 meV more in the first or 8 meV in the second, and that gain is counted. One that runs out of steps may have up to 50 meV left. The size correction (after Kumagai and Oba) uses a static permittivity of 21.", "The remaining notes are on the crystal's structure and ground state.", "The gap in r²SCAN+rVV10 is typically 20 to 30% too narrow, by our tests."], "caution": "Some of these results are doubtful; see the notes after them.", "values": {"host_band_gap_eV": 2.3, "stable_charges": null, "transition_levels": [{"charges": "+2/+1", "above_valence_band_eV": 1.08, "below_conduction_band_eV": 1.22}, {"charges": "+1/0", "above_valence_band_eV": 2.04, "below_conduction_band_eV": 0.26}, {"charges": "0/-1", "above_valence_band_eV": null, "below_conduction_band_eV": null}, {"charges": "-1/-2", "above_valence_band_eV": null, "below_conduction_band_eV": null}], "formation_energy_with_fermi_level_at_valence_band_top_eV": {"+3": -0.65, "+2": -0.75, "+1": 0.33, "0": 2.38, "-1": null, "-2": null}, "formation_energy_with_fermi_level_in_mid_gap_eV": 1.49, "growth_for_these_energies": {"favours_the_defect": "most", "chemical_potentials_from_elements_at_0_K_eV": {"Tl": -0.34, "Se": -0.58}, "in_equilibrium_with": ["solid Tl₂Se (structure by analogy)", "solid V₃Se₄ from the Materials Project"]}, "opposite_growth": {"chemical_potentials_from_elements_at_0_K_eV": {"Tl": -0.83, "Se": 0.0}, "in_equilibrium_with": ["elemental Se", "solid V₅Se₈ from the Materials Project"], "adds_to_formation_energy_eV": 1.07}, "unpaired_electrons": {"+2": 1, "+1": 2, "0": 3, "-1": 2, "-2": 1}, "capture_of_a_carrier": {"charge_before": 2, "captures": "electron", "zero_phonon_line_eV": 1.22, "relaxation_energy_eV": 0.23, "mean_phonon_energy_meV": 23, "huang_rhys_factor": null, "classical_barrier_to_nonradiative_capture_eV": 1.09, "emission_peak_if_radiative_eV": 0.99, "emission_width_at_300_K_eV": 0.26}}, "structure": {"cell": {"a": 7.729}, "sites": [["Tl", "6b", 0, 0.5, 0.5], ["V", "2a", 0, 0, 0], ["Se", "8c", 0.1703, 0.1703, 0.1703]], "relaxed_in": "r²SCAN+rVV10", "starting_structure": "a calculated one from the Materials Project"}, "ground_state": {"method": "r²SCAN+rVV10", "program": "our DFT code", "energy_above_hull_meV_per_atom": 0, "magnetic_order": "none"}, "notes_on_the_results": {"notes": ["Aligned by the mean electrostatic potential, HSE06's valence-band top lies 0.17 eV below r²SCAN+rVV10's, and its conduction-band bottom 0.37 eV above r²SCAN+rVV10's, whose gap is 1.76 eV with the supercell's settings. These values leave out spin–orbit coupling, which narrows the ground state's gap by 0.02 eV. Unless it is said below, a deep level stays put while those edges move, so its depth changes by that edge's shift.", "At a charge of −2 the electron has a wide orbital made of the band's own states, so that electron's energy is counted from the conduction-band bottom, and moves with it from r²SCAN to HSE06.", "At a charge of −2, with one unpaired electron and 79% of the atoms' spin on three V, it has 1 V at 2.86 Å and 3 Tl at 3.18 to 3.23 Å, where Se had 1 V at 2.28 Å and 3 Tl at 3.16 Å, and lies 0.4 Å off the site. At a charge of 0, with three unpaired electrons and 74% of the atoms' spin on one V, it has 1 V at 2.89 Å and 3 Tl at 3.30 Å, where Se had 1 V at 2.28 Å and 3 Tl at 3.16 Å, and lies 0.5 Å off the site. At a charge of +1, with two unpaired electrons and 79% of the atoms' spin on two V, it has 3 Se at 3.07 to 3.23 Å, 1 V at 3.14 Å and 3 Tl at 3.50 to 3.52 Å, where Se had 1 V at 2.28 Å and 3 Tl at 3.16 Å, and lies 1.0 Å off the site, and one V atom has moved 1.8 Å away from the defect's site. At a charge of +2, with one unpaired electron and 76% of the atoms' spin on two V, it has 3 Se at 3.04 to 3.30 Å, 1 V at 3.21 Å and 3 Tl at 3.46 to 3.53 Å, where Se had 1 V at 2.28 Å and 3 Tl at 3.16 Å, and lies 0.9 Å off the site, and one V atom has moved 1.8 Å away from the defect's site.", "At a charge of +3 it or the atoms near it can rearrange, but the best such structure that was found misses being stable by 0.10 eV where it comes nearest: it has 3 Se at 3.09 to 3.14 Å, 2 V at 3.13 to 3.16 Å and 4 Tl at 3.59 to 3.74 Å, where Se had 1 V at 2.28 Å and 3 Tl at 3.16 to 3.84 Å, and lies 1.0 Å off the site.", "At a charge of +2 the defect can capture an electron from the conduction-band bottom, which frees 1.22 eV. The atoms then move, by 6.0 amu^½ Å in mass-weighted distance, and give 0.23 eV to phonons, so the emission peaks at 0.99 eV. Of that relaxation, 0.08 eV is the correction for the cell's size, mostly for the ions' polarisation beyond it. The motion and its forces are only those within the cell. By the forces that set off that motion, the phonons' mean energy is 23 meV, and so the Huang–Rhys factor is 9.7. That makes the band 0.17 eV wide at half its height in the cold, and 0.26 eV at 300 K. The two states' parabolas cross 1.1 eV up, which is the classical barrier to capture without light. Any error in HSE06's gap passes into these energies. Stiff modes rule the phonons' mean energy, and far softer ones the atoms' motion, so that Huang–Rhys factor can't be trusted. In our tests in GaN, this method's emission peaks were 0.15 to 0.9 eV too low.", "At a charge of 0 at least one starting structure didn't settle, or rearranged the whole cell, and is left out.", "The charge −1 may be stable, since it gives way only to a state with a further electron in a wide orbital, which so small a cell favours. So its energy and levels aren't settled.", "These numbers aren't settled, and are only for information. The charges that came out stable are +2, +1, 0 and −2. With the Fermi level at the valence-band top, the formation energy came out at 4.51 eV at a charge of −1 and 6.59 eV at −2. Counted from the valence-band top, the runs put the level (0/−2) at 2.11 eV.", "With the Fermi level at the valence-band top, the formation energy is 10.32 eV at a charge of −3. By these runs that charge is never stable, and in a larger cell the defect may not keep it.", "With the Fermi level less than 0.38 eV above the valence-band top its energy is below zero, so it would form until it had pushed the Fermi level back.", "The energy at a charge of −2 and the levels beside it aren't settled, since they turn on whether one of its orbitals shifts with a band edge from r²SCAN to HSE06. Its structure at a charge of −1 isn't described here, and may differ by bonds that are broken or made. Each charge's spin was chosen at a k-point that splits degenerate levels, and in PBEsol unless another came close there, so a higher one may be the true one. Only the nearest neighbours are listed, so longer bonds may be left out."], "on_the_method": {"known_error": "This sort of defect wasn't checked systematically, but donors' levels deeper than 0.1 eV were 0.4 eV from measured ones on average, and anion vacancies' 0.6 eV; formation energies were 0.5 eV off for Schottky and Frenkel pairs, nearly all in halides, and a like calculation of neutral oxygen vacancies was 0.8 eV off."}}, "run_times": {"this_property": ["Our DFT code, r²SCAN single point, 2 runs (8 atoms): 6 s (4×4×4 k-mesh) and 10 s (6×6×6 k-mesh) on 4 vCPUs (AMD EPYC).", "Our DFT code, r²SCAN single point with band energies, 2 runs (8 atoms, 4×4×4 k-mesh): 10 s (bands at 19 k-points) and 11 s (bands at 7 k-points) on 4 vCPUs (AMD EPYC).", "Our DFT code, HSE06 single point (8 atoms, 4×4×4 k-mesh): 25 s on 16 vCPUs (Intel Xeon).", "Our DFT code, r²SCAN single point with band energies (8 atoms, 5×5×5 k-mesh, bands at 4 k-points): 14 s on 4 vCPUs (Intel Xeon).", "Our DFT code, r²SCAN DFPT Γ-point phonons, permittivity and Born charges with their ground state (8 atoms, 4×4×4 k-mesh, further k-points of its own for the field's response): 1.7 min on 4 vCPUs (Intel Xeon).", "pydefect, finite-size charge corrections, 33 runs: 1 to 3 s each on 4 vCPUs, summing to 57 s.", "Its runs, timed or not, include those on the perfect crystal, and any on an element, but not those behind its hull of competing phases."]}}